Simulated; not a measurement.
{"formula": "RbVOF3", "space_group": "Pbam", "property": "dielectric response", "method": {"name": "r²SCAN+U (U = 1 eV on V) finite displacements for the vibrations and the Born charges, by forces and Berry phases, and HSE06 perturbation theory for the electronic permittivity, at 0 K, in its magnetic order and averaged over that order's domains", "program": "dft", "known_error": "In our tests of this method on magnetic insulators in which HSE06 gave a value, most of them with a U, the electronic permittivity was typically 5% from the measured one (12 crystals, whose mean errors reached 10%), and the static one typically 7% (15, many measured at room temperature, whose mean errors reached 21%)."}, "notes": ["Perturbation theory here doesn't take r²SCAN with spin, so the electronic permittivity is HSE06's, on the same structure.", "The indices and the reflectance, at normal incidence, hold well below the gap and above the vibrations, and the polarisability is by Clausius and Mossotti's relation. A single permittivity is a mean over directions, and the single index and the reflectance follow from the mean electronic permittivity. The principal indices are listed lowest first, and the birefringence is their spread.", "Tensors have x along a and y in the plane of a and b, and a Born tensor is that of the atom at its site's listed position, with a row for each direction of the field. An element's sites are numbered in the structure's order.", "The listed frequencies are harmonic, at Γ and transverse, with each degenerate set given once. Stability away from Γ wasn't calculated.", "The remaining notes are on the crystal's structure and ground state.", "In our tests on five chlorides and bromides, the gap in r²SCAN with a U was up to 1.5 eV too narrow. We have tested no fluoride, whose gap may be several eV too narrow.", "r²SCAN+U can choose the wrong magnetic order, or give one to a crystal that really has none.", "A U can give moments to a compound with one d electron that really has none, as it does the metal SrVO₃, and VO₂, whose ions really pair."], "structure": {"cell": {"a": 8.601, "b": 11.533, "c": 3.88}, "sites": [["Rb", "4g", 0.0101, 0.2191, 0], ["V", "4h", 0.1928, 0.4827, 0.5], ["O", "4h", 0.1564, 0.0637, 0.5], ["F", "4g", 0.1656, 0.4658, 0], ["F", "4h", 0.0322, 0.6035, 0.5], ["F", "4h", 0.234, 0.8291, 0.5]], "relaxed_in": "r²SCAN+U (U = 1 eV on V)", "starting_structure": "a measured one from the Crystallography Open Database"}, "values": {"static_permittivity": 6.46, "electronic_permittivity": 2.29, "ionic_permittivity": 4.17, "refractive_index": 1.51, "principal_refractive_indices": [1.495, 1.513, 1.534], "birefringence": 0.04, "reflectance_below_the_gap": 0.042, "electronic_polarisability_Å3_per_formula_unit": 6.92, "static_permittivity_tensor": [[7.59, 0, 0], [0, 5.9, 0], [0, 0, 5.9]], "electronic_permittivity_tensor": [[2.35, 0, 0], [0, 2.29, 0], [0, 0, 2.23]], "born_charges_e": [{"site": "Rb", "mean": 1.29, "tensor": [[1.22, -0.04, 0], [0.09, 1.38, 0], [0, 0, 1.28]]}, {"site": "V", "mean": 3.44, "tensor": [[3.56, -0.01, 0], [0.19, 3.17, 0], [0, 0, 3.61]]}, {"site": "O", "mean": -1.25, "tensor": [[-1.67, 0.72, 0], [0.73, -1.25, 0], [0, 0, -0.84]]}, {"site": "F1", "mean": -1.19, "tensor": [[-0.55, 0, 0], [-0.04, -0.5, 0], [0, 0, -2.52]]}, {"site": "F2", "mean": -1.19, "tensor": [[-1.67, 0.33, 0], [0.12, -1.16, 0], [0, 0, -0.74]]}, {"site": "F3", "mean": -1.1, "tensor": [[-0.88, -0.39, 0], [-0.39, -1.63, 0], [0, 0, -0.78]]}], "infrared_active_frequencies_cm-1": [42, 61, 77, 77, 93, 97, 103, 137, 147, 190, 205, 212, 223, 245, 248, 292, 299, 304, 309, 331, 483, 490, 496, 538, 590, 1005, 1026], "permittivity_that_each_adds": [0.0, 0.9, 0.41, 0.32, 0.01, 0.43, 0.59, 0.0, 0.01, 0.0, 0.02, 0.01, 0.01, 0.04, 0.01, 0.47, 0.07, 0.01, 0.05, 0.03, 0.14, 0.01, 0.31, 0.18, 0.05, 0.03, 0.05], "other_optical_frequencies_cm-1": [51, 55, 59, 63, 66, 69, 71, 86, 89, 94, 96, 102, 141, 155, 175, 175, 184, 186, 194, 206, 207, 219, 223, 224, 258, 261, 277, 279, 292, 328, 331, 363, 364, 475, 484, 495, 495, 496, 542, 569, 1027, 1040], "highest_polar_longitudinal_frequency_cm-1": 1058}, "ground_state": {"method": "r²SCAN+U", "program": "dft", "energy_above_hull_meV_per_atom": 2, "magnetic_order": "antiferromagnetic"}, "notes_on_the_results": {"notes": ["Of the 4.17 that the ions add to the mean permittivity, 0.90 comes from the vibration at 61 cm⁻¹ (kinetic energy 63% Rb, 17% F and 14% V), 0.59 from that at 103 cm⁻¹ (62% Rb, 22% F and 11% V) and 0.47 from that at 292 cm⁻¹ (42% F, 40% V and 18% O). The polar vibrations' mean frequency, weighted by what each adds and taken over inverse squares, is 93 cm⁻¹.", "The lowest optical vibration's kinetic energy is 36% V, 36% F, 16% Rb and 12% O, and the highest one's 75% O and 25% V.", "The structure's symmetry forbids piezoelectricity.", "For comparison, the crystal was relaxed again and calculated wholly in PBEsol, with a U of 2.4 eV on V. Its volume there is 0.3% larger. Its gap on the k-mesh is then 2.47 eV. That gives a mean electronic permittivity of 2.49 and a static one of 7.31, with the lowest vibration at 34 cm⁻¹. That relaxation, and any run in PBEsol with phonons or Berry phases, count in this record's times, but not in its values."]}, "run_times": {"this_property": ["r²SCAN+U finite-difference Γ-point phonons with their ground state (48 atoms, 24 k-points, spin-polarised): 51 min on 16 vCPUs (Intel Xeon).", "r²SCAN+U single point with Berry-phase polarisation, 49 runs (48 atoms, 4×4×4 k-mesh, spin-polarised): 68 s to 5.8 min each on 16 vCPUs, summing to 2.7 h.", "HSE06 single point (48 atoms, 12 k-points, spin-polarised): 28 min on 16 vCPUs (Intel Xeon).", "HSE06 DFPT permittivity and Born charges with their ground state (48 atoms, 12 k-points, further k-points of its own for the field's response, spin-polarised): 30 min on 32 vCPUs (Intel Xeon).", "PBEsol+U single point, 3 runs (48 atoms, spin-polarised): from 12 s (12 k-points) to 40 s (75 k-points) on 16 vCPUs (Intel Xeon), summing to 71 s.", "PBEsol+U search for the lowest filling of the orbitals (48 atoms, 3 k-points, spin-polarised, light settings): 30 s on 4 vCPUs (Intel Xeon).", "PBEsol+U relaxation (48 atoms, 12 k-points, spin-polarised, 7 steps): 29 s on 16 vCPUs (Intel Xeon).", "PBEsol+U single point with band energies, 2 runs (48 atoms, 75 k-points, spin-polarised): 1.7 min (bands at 55 k-points) and 2.2 min (bands at 61 k-points) on 16 vCPUs (Intel Xeon).", "PBEsol+U DFPT Γ-point phonons, permittivity and Born charges with their ground state (48 atoms, 24 k-points, further k-points of its own for the field's response, spin-polarised): 20 min on 16 vCPUs (Intel Xeon).", "Together these used 87 vCPU-hours."]}}